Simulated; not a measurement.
{"formula": "Zr2Cr3Fe", "space_group": "Amm2", "property": "magnetic moments under pressure", "method": {"name": "r²SCAN, from cells of slightly less and more volume with the shape and atoms relaxed, at 0 K", "program": "dft", "known_error": "In our tests of r²SCAN on three strongly magnetic metals, the net moment's fall with pressure was within 12% of the measured one in two of them, but three times too small in YFe₂, and in 29 crystals whose d ln m/d ln V was 1 or more, another meta-GGA found no magnetic order in half, and typically differed by a factor of two in the rest."}, "notes": ["r²SCAN can give V, Cr or Mn moments that are too large, or that the real metal lacks, and may then make it far too soft. In one test, on ten metals in which a third or more of the atoms were of those elements and had at least 1 μB, three bulk moduli were 24 to 43% below the measured ones, and the rest within 18%.", "The remaining notes are on the crystal's structure and ground state.", "r²SCAN puts the magnetic metals Cr, Fe and Co too low in energy beside many of their compounds, so one that has been made can seem unstable, most of all where that element is among its competing phases.", "A non-collinear magnetic order, of which none was calculated, may be lower.", "r²SCAN can give a metal moments that are too large, or that the real one lacks, and can choose the wrong order.", "r²SCAN's large moments on Cr made several metals' volumes over 5% too large in our tests."], "caution": "The crystal's structure or ground state is in some doubt; see the notes after the results.", "values": {"log_moment_slope_with_log_volume": 2.17, "hydrostatic_bulk_modulus_GPa": 86.0}, "structure": {"cell": {"a": 8.239, "b": 5.117, "c": 9.193}, "sites": [["Zr", "4c", 0.1952, 0, 0], ["Zr", "4c", 0.3177, 0, 0.3322], ["Cr", "2a", 0, 0, 0.5028], ["Cr", "2b", 0.5, 0, 0.8359], ["Cr", "4c", 0.261, 0, 0.6645], ["Cr", "4d", 0, 0.2448, 0.254], ["Fe", "4e", 0.5, 0.2435, 0.0805]], "relaxed_in": "r²SCAN", "starting_structure": "a calculated one from the Materials Project"}, "ground_state": {"method": "r²SCAN", "program": "dft", "energy_above_hull_meV_per_atom": 129, "magnetic_order": "ferrimagnetic"}, "notes_on_the_results": {"notes": ["With 2% less and more volume (steps of 0.02 in ln V), and the shape and atoms relaxed, in the same magnetic order, the pressure changes by +1.76 and −1.69 GPa, which is a bulk modulus of 86.0 GPa. Each 1% of volume changes a by 0.38%, b by 0.30% and c by 0.33%.", "The integral of the spin density's size, which is 2.01 μB per atom, changes by −4.55% when squeezed and by +4.13% when stretched, so d ln m/d ln V is 2.17. The net moment changes by +0.113 and −0.083 μB per formula unit.", "The remaining notes are on the crystal's structure and ground state.", "Another structure of this formula, one built by analogy with a form of Zr₂V₃Fe, in space group C2/m, lies 6 meV per atom below the crystal.", "In its magnetic order, a distortion strains the crystal by up to 1.4% and shifts atoms by up to 0.05 Å, which is averaged out in the structure that is given."]}, "run_times": {"this_property": ["r²SCAN relaxation in a fixed cell, 7 runs (12 atoms, 480 k-points, spin-polarised): from 2.7 min to 5.8 min (both of those: 5 steps) on 16 vCPUs, summing to 31 min."]}}